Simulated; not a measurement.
{"formula": "KTlCdBr6", "space_group": "P312", "property": "relaxed structure and formation energy", "method": {"name": "r²SCAN+rVV10", "program": "dft"}, "notes": ["A learned potential took the relaxation's first steps, and DFT finished it. No distortion of lower symmetry was looked for, except any that an order of spins or orbitals brings, so the crystal may be unstable against one.", "The values with spin–orbit coupling rest on a further run, with no atom moved. All the others leave it out.", "The hull is built from a list of measured and predicted phases of these elements, in the same method. Most of those were relaxed by a learned potential and then loosely by DFT, which in a few left the potential's cell as it was.", "Without spin–orbit coupling, which lowers free atoms of Tl, Pb, Bi and Po, the cohesive energy is too high.", "The formation energy is relative to bcc K, hcp Tl, hcp Cd and solid Br₂.", "Our list of phases has no other structure of this formula, so none was compared.", "The gap of a halide in r²SCAN+rVV10 is typically 25 to 35% too narrow, by our tests.", "With spin–orbit coupling a gap in r²SCAN+rVV10 is usually too narrow, so it needn't be nearer the real one than the gap without."], "structure": {"cell": {"a": 7.11, "c": 6.955}, "sites": [["K", "1a", 0, 0, 0], ["Tl", "1d", "1/3", "2/3", 0.5], ["Cd", "1f", "2/3", "1/3", 0.5], ["Br", "6l", 0.0007, 0.3696, 0.2689]], "relaxed_in": "r²SCAN+rVV10", "before_relaxation": {"source": "a calculated one from the Alexandria database", "space_group": "P312", "cell": {"a": 7.238, "c": 7.32}, "sites": [["K", "1a", 0, 0, 0], ["Tl", "1d", "1/3", "2/3", 0.5], ["Cd", "1f", "2/3", "1/3", 0.5], ["Br", "6l", 0.0006, 0.3711, 0.2773]]}}, "values": {"formation_energy_eV_per_atom": -1.039, "energy_above_hull_meV_per_atom": 25, "cohesive_energy_eV_per_atom": 2.54, "band_gap_eV": 1.94, "gap_is_direct": false, "least_direct_gap_eV": 2.01, "density_g_per_cm3": 4.56, "volume_Å3_per_atom": 33.83, "magnetic_order": "none", "formation_energy_with_spin_orbit_eV_per_atom": -1.029, "band_gap_with_spin_orbit_eV": 1.82, "least_direct_gap_with_spin_orbit_eV": 1.89, "dimensions_of_bonding": 3, "is_polar": false, "nearest_neighbours_Å": {"Tl–Br": 2.76, "Cd–Br": 2.77, "K–Br": 3.22}, "neighbours": {"K": "6 Br at 3.22 Å [KBr₆ octahedron]", "Tl": "6 Br at 2.76 Å [TlBr₆ octahedron, angles 84 to 97°]", "Cd": "6 Br at 2.77 Å [CdBr₆ octahedron, angles 84 to 97°]", "Br": "1 Tl at 2.76 Å, 1 Cd at 2.77 Å (Tl–Br–Cd 96°) and 1 K at 3.22 Å"}, "lowest_mixture_of_other_formulas": [{"formula": "KTlBr4", "space_group": "Pnna", "share_of_atoms": 0.667, "formation_energy_eV_per_atom": -1.072, "structure_is_from": "the Materials Project"}, {"formula": "CdBr2", "space_group": "P6_3mc", "share_of_atoms": 0.333, "formation_energy_eV_per_atom": -1.048, "structure_is_from": "the Materials Project"}], "energy_above_that_mixture_meV_per_atom": 25}, "notes_on_the_results": {"notes": ["Through its 6 Br, Tl shares edges with 3 Cd. Through its 6 Br, Cd shares edges with 3 Tl. That count leaves out K.", "No moments survive from a start with parallel spins.", "The band gap is indirect, from a point near k = (0.26, −0.13, 0.21) to Γ. At their nearest, the two edges' k-points lie 0.29 Å⁻¹ apart. The least direct gap lies at Γ. Here k is in the reciprocal axes of the conventional cell."], "on_the_method": {"known_error": "On compounds with a large volume per atom in our tests, it missed measured formation enthalpies by 0.06 eV per atom and volumes by 1.7% on average. Its competing phases and elements may have used any of our builds. Put on one zero, their energies agreed within 0.13 meV per atom in nine of ten, but about one magnetic run in fifty ended in another state."}}, "run_times": {"relaxation_and_ground_state": ["The learned potential PET-MAD, first guess at the structure, which DFT may not use (9 atoms): 8 s on 4 vCPUs (AMD EPYC).", "r²SCAN+rVV10 single point, 3 runs (9 atoms): from 8 s (3×3×3 k-mesh) to 27 s (4×4×4 k-mesh, spin-polarised) on 4 vCPUs (Intel Xeon), summing to 52 s.", "r²SCAN+rVV10 relaxation (9 atoms, 4×4×4 k-mesh, 7 steps): 42 s on 4 vCPUs (Intel Xeon).", "r²SCAN+rVV10 single point with band energies, 3 runs (9 atoms, 4×4×4 k-mesh): from 13 s (bands at 12 k-points) to 22 s (bands at 35 k-points) on 4 vCPUs (Intel Xeon), summing to 52 s.", "r²SCAN+rVV10+SOC single point with band energies, 2 runs (9 atoms, 3×3×3 k-mesh): 6 s (with a search for the band edges over many further k-points) and 8 s (bands at 10 k-points) on 16 vCPUs.", "Together these used 14 vCPU-minutes."]}}